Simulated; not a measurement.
{"formula": "Cs5Br2Cl3", "space_group": "C2/m", "property": "orbital make-up of the electronic states", "method": {"name": "r²SCAN+rVV10, with Löwdin's projections of the states", "program": "our DFT code", "known_error": "In our tests on 61 crystals, our DFT code and VASP agreed within 0.05 eV on a centre and 1 point on a share nine times in ten, but another choice of orbitals often changes a share by 10 to 60% of itself, and typically moves a centre by 0.1 eV, or by 0.3 for an early metal's d and 0.7 for a metal's p."}, "notes": ["Our DFT code projects the states on free atoms' orbitals, made orthogonal by Löwdin's method, and our own script averages over energy, so counts and shares are approximate.", "A shell's centre is the mean energy of the middle 80% of its filled states, over all its element's atoms, and its marks are the means around their 10% and 90% points. Its count includes its share of the bonds, so a formally empty shell has one too.", "Energies are from the valence-band top, and states are counted down to −17 eV. A shell may have gaps between its marks, so its centre is a mean and needn't be a level. Weight in a distant band can pull a mark far out, and the centre too.", "The shares of the highest filled and the lowest empty state are means over any states that are degenerate with them. Those within 0.3 eV can differ, since a flatter band nearby can outweigh that state.", "The empty d shell of Cs isn't projected on, so the other atoms' shares take in part of that weight.", "These states are calculated without spin–orbit coupling, which would split Br 4p and Cs 5p.", "The remaining notes are on the crystal's structure and ground state.", "The gap of a halide in r²SCAN+rVV10 is typically 25 to 35% too narrow, by our tests."], "caution": "Some of these results are doubtful; see the notes after them.", "structure": {"cell": {"a": 17.973, "b": 4.757, "c": 12.779, "beta": 126.7}, "sites": [["Cs", "2a", 0, 0, 0], ["Cs", "4i", 0.0965, 0, 0.4153], ["Cs", "4i", 0.2905, 0, 0.196], ["Br", "4i", 0.333, 0, 0.7323], ["Cl", "2d", 0, 0.5, 0.5], ["Cl", "4i", 0.1142, 0, 0.8716]], "relaxed_in": "r²SCAN+rVV10", "starting_structure": "a calculated one from the Alexandria database"}, "values": {"filled_shells": {"Cs 5p": {"electrons_per_atom": 6.0, "centre_eV": -6.18, "lower_mark_eV": -6.5, "upper_mark_eV": -5.9}, "Br 4p": {"electrons_per_atom": 5.8, "centre_eV": -0.27, "lower_mark_eV": -0.6, "upper_mark_eV": -0.1}, "Cl 3p": {"electrons_per_atom": 5.8, "centre_eV": -0.39, "lower_mark_eV": -0.7, "upper_mark_eV": -0.1}}, "shares_within_0.3_eV_of_the_valence_band_top_percent": {"Cl 3p": 49, "Br 4p": 47, "the rest": 4}, "shares_within_0.3_eV_of_the_conduction_band_bottom_percent": {"Cl 3p": 1, "Br 4p": 1, "the rest": 99}, "shares_of_the_highest_filled_state_percent": {"Br 4p": 71, "Cl 3p": 27, "the rest": 2}, "shares_of_the_lowest_empty_state_percent": {"the rest": 100}}, "ground_state": {"method": "r²SCAN+rVV10", "program": "our DFT code", "energy_above_hull_meV_per_atom": 74, "magnetic_order": "none"}, "notes_on_the_results": {"notes": ["The highest energy at which Cs 5p holds most of the states is −5.82 eV, and the next band begins 4.95 eV above that.", "The rest of the states lies in shells that aren't named, such as most elements' outer s, or in no orbital, as between the atoms. At the conduction-band bottom it is so large that the named shells are a poor description. Most metals' empty p shells aren't projected on, so their neighbours' counts and shares take in part of that weight."]}, "run_times": {"this_property": ["Our DFT code, r²SCAN+rVV10 single point with density of states (10 atoms, 6×6×6 k-mesh, 13×13×13 k-mesh for the density of states): 48 s on 16 vCPUs (AMD EPYC)."]}}